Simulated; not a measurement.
{"formula": "La3BiS6", "space_group": "R-3", "property": "surface energy and band edges", "of": {"face": "(1 4 -5 0)", "termination": "S, with La2S3 at 0.16 Å beneath it as cut"}, "method": {"name": "r²SCAN+rVV10 on a slab", "program": "dft"}, "notes": ["The cut breaks 7.7 La–S (2.86 to 2.95 Å) and 3.1 Bi–S (2.76 to 2.80 Å) bonds per nm², for the two new faces together.", "The slab is bare and stoichiometric. A learned potential (PET-OMat) chose its cut and starting positions, from which r²SCAN+rVV10 relaxed it.", "The values leave out spin–orbit coupling.", "The remaining notes are on the crystal's structure and ground state.", "Without spin–orbit coupling, the gap in r²SCAN+rVV10 of a compound of Pb, Bi or Po can be far wider than the real one, as it is in PbTe and Bi₂Te₃.", "With spin–orbit coupling a gap in r²SCAN+rVV10 is usually too narrow, so it needn't be nearer the real one than the gap without."], "caution": "Some of these results are doubtful; see the notes after them.", "structure": {"cell": {"a": 11.995, "c": 14.15}, "sites": [["La", "18f", 0.0471, 0.2689, 0.2036], ["Bi", "3a", 0, 0, 0], ["Bi", "3b", 0, 0, 0.5], ["S", "18f", 0.0222, 0.2124, 0.4009], ["S", "18f", 0.031, 0.1912, 0.876]], "relaxed_in": "r²SCAN+rVV10", "starting_structure": "a calculated one from the Alexandria database", "slab": {"atoms": 100, "thickness_A": 11.3, "surface_cell": {"a": 14.15, "b": 18.92, "gamma": 75.6}}}, "values": {"surface_energy_J_per_m2": null, "ionisation_energy_eV": null, "electron_affinity_eV": null}, "ground_state": {"method": "r²SCAN+rVV10", "program": "dft", "energy_above_hull_meV_per_atom": 78, "magnetic_order": "none"}, "notes_on_the_results": {"notes": ["More than 3.5 Å below the face, neighbouring atoms move 1.0 Å against each other as the slab relaxes, so it may no longer be a piece of this crystal. So its figures are unreliable, and none is given as a value."], "on_the_method": {"known_error": "None applies, since it gives no value."}}, "run_times": {"this_property": ["The learned potential PET-OMat, first guess at the structure, which DFT may not use (20 atoms): 7 s on 4 vCPUs (AMD EPYC).", "The learned potential PET-OMat, screening and relaxations of candidate slabs, 4 runs (at most 128 atoms): from 43 s (1 face) to 6.9 min (14 faces) on 16 vCPUs (Intel Xeon), summing to 9.6 min.", "r²SCAN+rVV10 relaxation in a fixed cell, 4 runs (2 k-points, cell with vacuum): from 62 s (80 atoms, 7 steps) to 5.1 min (100 atoms, 16 steps) on 16 vCPUs (Intel Xeon), summing to 10 min.", "r²SCAN+rVV10 single point, 11 runs: from 9 s (20 atoms, 44 k-points) to 7.0 min (60 atoms, 49 k-points, cell with vacuum) on 16 vCPUs, summing to 22 min.", "r²SCAN+rVV10 single point, 2 runs (20 atoms): 15 s (3×3×3 k-mesh) and 29 s (30 k-points) on 4 vCPUs (Intel Xeon).", "r²SCAN+rVV10 single point with band energies (120 atoms, 3 k-points, bands at 11 k-points, cell with vacuum): 4.5 min on 16 vCPUs (Intel Xeon).", "r²SCAN+rVV10 single point with band energies (20 atoms, 3×3×3 k-mesh, bands at 1 k-point): 16 s on 4 vCPUs (Intel Xeon).", "HSE06 single point with band energies (20 atoms, 3×3×3 k-mesh, bands at 1 k-point): 51 s on 16 vCPUs (Intel Xeon).", "Together these used 13 vCPU-hours.", "These runs were for 5 cuts of its faces together."]}}